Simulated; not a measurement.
{"formula": "RhPt2", "space_group": "Cmcm", "property": "relaxed structure and formation energy", "method": {"name": "r²SCAN", "program": "dft", "known_error": "On alloys and other crystals with few anions or none in our tests, it missed measured formation enthalpies by 0.05 eV per atom and volumes by 1.5% on average. Its competing phases and elements may have used any of our builds. Put on one zero, their energies agreed within 0.13 meV per atom in nine of ten, but about one magnetic run in fifty ended in another state."}, "notes": ["A learned potential took the relaxation's first steps, and DFT finished it. No distortion of lower symmetry was looked for, except any that an order of spins or orbitals brings, so the crystal may be unstable against one.", "The values with spin–orbit coupling rest on a further run, with no atom moved and the spins started along c. All the others leave it out.", "The hull is built from a list of measured and predicted phases of these elements, in the same method. Most of those were relaxed by a learned potential and then loosely by DFT, which in a few left the potential's cell as it was.", "In our tests the cohesive energies of 22 transition metals missed by 0.4 eV per atom on average, and a compound carries its elements' errors in proportion.", "The states at the Fermi level are averaged over about 0.1 eV.", "A label such as Pt1 counts that element's sites, in the structure's order.", "The formation energy is relative to fcc Rh and fcc Pt.", "The magnetic orders were compared without spin–orbit coupling, which is strong on Rh, and can change which is lowest.", "r²SCAN can give a metal moments that are too large, or that the real one lacks, and can choose the wrong order."], "values": {"formation_energy_eV_per_atom": -0.023, "energy_above_hull_meV_per_atom": 6, "cohesive_energy_eV_per_atom": 5.62, "band_gap_eV": 0.0, "states_at_fermi_level_per_eV_per_atom": 1.28, "unenhanced_sommerfeld_coefficient_mJ_per_K2_per_mol_of_atoms": 3.02, "density_g_per_cm3": 18.34, "volume_Å3_per_atom": 14.88, "magnetic_order": "ferromagnetic", "kind_of_order_is_decided_in_this_method": true, "net_moment_μB_per_formula_unit": 1.68, "formation_energy_with_spin_orbit_eV_per_atom": -0.025, "band_gap_with_spin_orbit_eV": 0.0, "states_at_fermi_level_with_spin_orbit_per_eV_per_atom": 1.3, "dimensions_of_bonding": 3, "is_polar": false, "nearest_neighbours_Å": {"Pt–Pt": 2.71, "Rh–Pt": 2.73}, "neighbours": {"Rh": "10 Pt (2 at 2.73, 6 at 2.76 and 2 at 2.79 Å) and 2 Rh at 2.74 Å [cuboctahedron]", "Pt1": "6 Pt (2 at 2.71, 2 at 2.77 and 2 at 2.81 Å) and 6 Rh (2 at 2.73 and 4 at 2.76 Å) [cuboctahedron]", "Pt2": "8 Pt (4 at 2.76, 2 at 2.77 and 2 at 2.81 Å) and 4 Rh (2 at 2.76 and 2 at 2.79 Å) [cuboctahedron]"}, "lowest_mixture_of_other_formulas": [{"formula": "RhPt3", "space_group": "I4/mmm", "share_of_atoms": 0.667, "formation_energy_eV_per_atom": -0.025, "structure_is_from": "the Materials Project"}, {"formula": "RhPt", "space_group": "I4_1/amd", "share_of_atoms": 0.333, "formation_energy_eV_per_atom": -0.029, "structure_is_from": "Alexandria"}], "energy_above_that_mixture_meV_per_atom": 4}, "structure": {"cell": {"a": 3.905, "b": 11.764, "c": 3.887}, "sites": [["Rh", "4c", 0, 0.0822, 0.25], ["Pt", "4c", 0, 0.4195, 0.25], ["Pt", "4c", 0, 0.7481, 0.25]], "relaxed_in": "r²SCAN", "before_relaxation": {"source": "a calculated one from the Alexandria database", "space_group": "Cmcm", "cell": {"a": 3.923, "b": 11.831, "c": 3.923}, "sites": [["Rh", "4c", 0, 0.0815, 0.25], ["Pt", "4c", 0, 0.4179, 0.25], ["Pt", "4c", 0, 0.7503, 0.25]]}}, "notes_on_the_results": {"notes": ["The crystal lies 6 meV per atom above another structure of this formula, one from Alexandria in space group Immm. That structure has a formation energy of −0.028 eV per atom and 14.9 Å³ per atom, and is listed with 3 atoms in its primitive cell. On its own mesh of k-points, that structure's gap is zero in r²SCAN."]}, "run_times": {"relaxation_and_ground_state": ["The learned potential PET-MAD, first guess at the structure, which DFT may not use (6 atoms): 11 s on 4 vCPUs (Intel Xeon).", "r²SCAN single point, 17 runs: from 7 s (6 atoms, 120 k-points, spin-polarised) to 40 s (6 atoms, 972 k-points, spin-polarised) on 4 vCPUs (Intel Xeon), summing to 6.0 min.", "r²SCAN single point, 20 runs (12 atoms, spin-polarised): from 6 s (162 k-points, light settings) to 57 s (200 k-points, light settings) on 16 vCPUs, summing to 4.8 min.", "r²SCAN relaxation, 4 runs: from 16 s (6 atoms, 972 k-points, 4 steps) to 36 s (12 atoms, 486 k-points, spin-polarised, 4 steps) on 16 vCPUs (Intel Xeon), summing to 91 s.", "r²SCAN relaxation (6 atoms, 400 k-points, 5 steps): 15 s on 4 vCPUs (Intel Xeon).", "r²SCAN single point, 4 runs (6 atoms, 324 k-points, spin-polarised, light settings): 98 s to 2.2 min each on 4 vCPUs (Intel Xeon), summing to 7.7 min.", "r²SCAN single point with band energies (6 atoms, 972 k-points, bands at 375 k-points, spin-polarised): 10 s on 16 vCPUs (AMD EPYC).", "r²SCAN single point with density of states (6 atoms, 192 k-points, 1,536-point k-mesh for the density of states, spin-polarised): 16 s on 16 vCPUs (Intel Xeon).", "r²SCAN+SOC single point with density of states (6 atoms, 192 k-points, 1,536-point k-mesh for the density of states): 1.9 min on 16 vCPUs (Intel Xeon).", "Together these used 3.2 vCPU-hours."]}}